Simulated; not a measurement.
{"formula": "VMn3P4", "space_group": "Pm", "property": "magnetic ground state among collinear orders", "method": {"name": "r²SCAN", "program": "dft", "known_error": "On metals of V to Ni other than oxides and halides in our tests, it told rightly whether a magnet has a net moment or is an antiferromagnet in 82 of 96, made strong magnets' net moments 14% too large on average, and gave moments to 13 of 22 that have no magnetic order. Its competing phases and elements may have used any of our builds. Put on one zero, their energies agreed within 0.13 meV per atom in nine of ten, but about one magnetic run in fifty ended in another state."}, "notes": ["The moments are spins alone, and a site's is that within a sphere whose radius is about 0.4 of its atom's shortest bond.", "A label such as Mn1 counts that element's sites, in the structure's order.", "Plain r²SCAN's moments in the antiferromagnetic metals that we tested were about right where the measured ones are large, but 1 to 2 μB too high where those are about 2 μB or less. Plain r²SCAN also gives moments, small or large, to many metals that have no magnetic order."], "caution": "Some of these results are doubtful; see the notes after them.", "structure": {"cell": {"a": 5.401, "b": 3.283, "c": 6.008, "beta": 90.09}, "sites": [["V", "1a", 0, 0, 0], ["Mn", "1a", 0.4991, 0, 0.0904], ["Mn", "1b", 0.4895, 0.5, 0.5052], ["Mn", "1b", 0.9895, 0.5, 0.5897], ["P", "1a", 0.2003, 0, 0.3724], ["P", "1a", 0.6954, 0, 0.7177], ["P", "1b", 0.2944, 0.5, 0.872], ["P", "1b", 0.7845, 0.5, 0.2242]], "relaxed_in": "r²SCAN", "starting_structure": "a calculated one from the Materials Project"}, "values": {"magnetic_order": "antiferromagnetic", "kind_of_order_is_decided_in_this_method": true, "net_moment_μB_per_formula_unit": 0.0, "site_moments_μB": {"V": [0.99, -0.99], "Mn1": [2.72, -2.72], "Mn2": [2.53, -2.53], "Mn3": [2.73, -2.73], "P1": [0.13, -0.13], "P2": [0.06, -0.06], "P4": [0.14, -0.14]}, "list_of_orders": [{"order": "the ground state's order (spins opposed in none of the Mn2–Mn3 pairs at 2.75 Å, none of the Mn1–V pairs at 2.75 Å, all of the Mn3–V pairs at 2.96 Å and none of the Mn1–Mn2 pairs at 2.98 Å)", "energy_meV_per_magnetic_atom": -51}, {"order": "spins opposed in none of the Mn2–Mn3 pairs at 2.75 Å, none of the Mn1–V pairs at 2.75 Å, all of the Mn3–V pairs at 2.96 Å and all of the Mn1–Mn2 pairs at 2.98 Å", "energy_meV_per_magnetic_atom": -38}, {"order": "parallel spins (0.2 μB on V)", "energy_meV_per_magnetic_atom": -0.1}, {"order": "parallel spins (0.4 μB on V)", "energy_meV_per_magnetic_atom": 0}, {"order": "spins opposed in all of the Mn2–Mn3 pairs at 2.75 Å, none of the Mn1–V pairs at 2.75 Å, none of the Mn3–V pairs at 2.96 Å and all of the Mn1–Mn2 pairs at 2.98 Å (0.7 μB on V)", "energy_meV_per_magnetic_atom": 11.8}]}, "ground_state": {"method": "r²SCAN", "program": "dft", "energy_above_hull_meV_per_atom": 10}, "notes_on_the_results": {"notes": ["By their coarse meshes of k-points, the list's energies can be several meV off.", "Spins are parallel out to 2.75 Å, and opposed in all of the Mn3–V pairs at 2.96 Å and in none of the Mn1–Mn2 pairs at 2.98 Å. The spins form (001) layers 3.0 Å apart, two up and two down.", "This is the lowest state found from 41 collinear starts. The list's distances and energies, per V or Mn atom, are from rougher runs with fewer k-points, on one structure close to the final one. With the two compared states relaxed and with the full k-points, this state lies 34 meV per V or Mn atom below parallel spins. The list leaves out further states, from +26 up."]}}